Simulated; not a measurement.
{"formula": "NiBi2", "space_group": "Pnma", "property": "plasma frequency and Fermi velocity", "method": {"name": "r²SCAN+rVV10", "program": "The DFT code and BoltzTraP2 26.3.1", "known_error": "In our tests on 28 metals, its plasma frequencies missed the measured ones by 13% in the median and were mostly too high, most of all in the magnets Fe and FeSn, at 1.7 and 2.6 times the measured."}, "notes": ["BoltzTraP2 interpolated the bands from 2340 irreducible k-points. The sums over the Fermi surface are at 300 K, without spin–orbit coupling. The plasma frequency is Drude's, unscreened. All electrons are taken to have one mean free path λ, which isn't calculated. Correlations that make electrons heavier are left out."], "caution": "The crystal's structure or ground state is in some doubt; see the notes after the results.", "structure": {"cell": {"a": 5.544, "b": 4.031, "c": 12.54}, "sites": [["Ni", "4c", 0.1448, 0.25, 0.0211], ["Bi", "4c", 0.138, 0.25, 0.4115], ["Bi", "4c", 0.3801, 0.25, 0.6637]], "relaxed_in": "r²SCAN+rVV10", "starting_structure": "a calculated one from the Open Quantum Materials Database"}, "values": {"plasma_frequency_eV": 3.95, "rms_fermi_velocity_1e5_m_per_s": 5.58, "resistivity_times_mean_free_path_1e-16_ohm_m2": 18.5, "lowest_plasma_frequency_eV": 2.97, "highest_plasma_frequency_eV": 4.43, "resistivity_times_mean_free_path_along_best_axis_1e-16_ohm_m2": 14.9, "resistivity_times_mean_free_path_along_worst_axis_1e-16_ohm_m2": 34.3}, "ground_state": {"method": "r²SCAN+rVV10", "program": "dft", "energy_above_hull_meV_per_atom": 13, "magnetic_order": "none"}, "notes_on_the_results": {"notes": ["The plasma frequency is 4.43 eV along a, 4.28 along b and 2.97 along c, with a root mean square of 3.95. On their own k-mesh, these sums have 0.45 states per eV and atom at the Fermi level.", "The resistivity times λ is 14.9 × 10⁻¹⁶ Ω m² along a, 15.1 along b and 34.3 along c, with a harmonic mean of 18.5.", "The remaining notes are on the crystal's structure and ground state.", "The crystal lies 13 meV per atom above another structure of this formula, one built by analogy with a form of NiSb₂, in space group Pnnm.", "Another structure of this formula, a measured one (COD 4003075) in space group C2/m, lies 9 meV per atom below the crystal."]}, "run_times": {"this_property": ["r²SCAN+rVV10 single point with band energies, 11 runs (12 atoms, 180 k-points): from 10 s (bands at 60 k-points) to 75 s (bands at 780 k-points) on 16 vCPUs, summing to 8.0 min.", "BoltzTraP2, band interpolation and Boltzmann transport, 5 runs (12 atoms): from 4 s (8 bands, 60 irreducible k-points) to 46 s (9 bands, 2,340 irreducible k-points) on 4 vCPUs (AMD EPYC), summing to 69 s.", "Together these used 2.2 vCPU-hours."]}}